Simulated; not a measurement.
{"formula": "LaNi5Al7", "space_group": "Imm2", "property": "optical response and colour of a metal", "method": {"name": "r²SCAN", "program": "dft", "known_error": "In our tests on 21 metals, its reflectance near 633 nm missed the measured one by 4 percentage points in the median, but by 19 to 28 in copper, TiN and AuAl₂, and in an earlier test by 38 in VN."}, "notes": ["The spectrum is that of independent particles, without local fields or spin–orbit coupling. The free electrons' damping isn't calculated, but taken as 0.1 eV. The transitions between bands are smeared by 0.1 eV, and their lifetimes, which would smooth peaks and dips, are left out.", "A reflectance is a flat surface's at normal incidence, and the colour is that of its mirror reflection in daylight. They and ε are means over polarisations. The film is free-standing and has that mean ε, and the sunlight is AM1.5G. The sphere is far smaller than the wavelength, and a value for a range is a mean over photon energy.", "r²SCAN misplaces the f levels of La, so the transitions from or to them are unreliable.", "The lowest plasmon is taken as the first energy at which ε₁ rises through zero with an ε₂ under 2, or under 5 if that zero is sharp. The strongest peak of energy loss can lie far higher. Over 8 eV ε₁ often grazes zero, so the plasmon can be many eV wide, and another zero could have counted. Its energy hasn't been tested against measurement."], "structure": {"cell": {"a": 4.973, "b": 8.732, "c": 8.556}, "sites": [["La", "2a", 0, 0, 0], ["Ni", "2b", 0, 0.5, 0.2746], ["Ni", "8e", 0.2485, 0.2584, 0.7571], ["Al", "2a", 0, 0, 0.3537], ["Al", "2a", 0, 0, 0.6612], ["Al", "2b", 0, 0.5, 0.737], ["Al", "4d", 0, 0.2847, 0.4983], ["Al", "4d", 0, 0.3483, 0.0253]], "relaxed_in": "r²SCAN", "starting_structure": "a guess, made by putting other elements into a known structure and scaling its cell"}, "values": {"unscreened_plasma_energy_of_free_electrons_eV": 2.43, "least_unscreened_plasma_energy_over_polarisations_eV": 1.86, "polarisation_of_plasmon_and_onset": "along c", "lowest_plasmon_eV": 15.69, "interband_onset_eV": null, "reflectance_percent": {"450 nm": 51, "550 nm": 48, "633 nm": 51, "650 nm": 52}, "permittivity_at_633_nm": {"ε1": -0.07, "ε2": 17}, "interband_ε2": {"0.5 eV": 107, "0.75 eV": 63, "1 eV": 43, "1.25 eV": 33, "1.5 eV": 24, "2 eV": 17, "3 eV": 15, "5 eV": 11}, "plasmonic_quality_−ε1/ε2_at_633_nm": 0.0, "colour_CIELAB": {"L*": 76, "a*": 2, "b*": -2, "C*": 3}, "sunlight_absorbed_by_an_opaque_piece_percent": 41, "daylight_through_a_10_nm_film_percent": 26, "width_of_hyperbolic_range_eV": 0.0, "absorption_of_a_small_sphere_in_water_um2_per_um3": {"400 to 700 nm": 14, "700 to 1350 nm": 5.3}, "mean_interband_ε2_from_800_to_2500_nm": 48}, "ground_state": {"method": "r²SCAN", "program": "dft", "energy_above_hull_meV_per_atom": 112, "magnetic_order": "none"}, "notes_on_the_results": {"notes": ["The free electrons' plasma energy is 2.43 eV (1.9 along a, 2.0 along b and 3.2 along c). The plasmon is given for light polarised along c, where the crystal conducts best. With the transitions between bands, the lowest plasmon lies at 15.69 eV, where that polarisation's ε₁ rises through zero and ε₂, with the free electrons' part, is 0.59.", "For light polarised along c, the ε₂ of the transitions between bands is already over 1 at 0.3 eV, the lowest energy that is looked at, so no onset is given. A clear window, in which it stays under 1 just above the plasmon, is looked for only where the plasmon lies under 5 eV.", "At 633 nm, by axis, ε is 3.5 + 16i along a, 0.59 + 15i along b and −4.3 + 20i along c. Depending on the polarisation, it reflects 47% along a, 48% along b and 58% along c, a contrast of 11 points.", "The absorption of a small sphere of it in water has no strong, clear peak between 0.5 and 5 eV, but rises to 47 μm² per μm³ by 5 eV. The sphere's plasmon needs ε₁ near −3.5 and a small ε₂.", "From 1.69 eV to 4.11 eV, ε₁ is negative for one polarisation and positive for another, and that is the widest of several such stretches. But to count as hyperbolic it has to be larger in size than ε₂ in both, and no such range is 0.05 eV wide. Within that stretch it comes nearest at 2.73 eV, where ε is 5.3 + 17i along a, 1.4 + 16i along b and −5.6 + 18i along c."]}, "run_times": {"this_property": ["r²SCAN single point with independent-particle optics (13 atoms, 320 k-points, 80-point k-mesh for the optics, 157 bands, k·p interpolation between the k-points): 1.9 min on 4 vCPUs (AMD EPYC)."]}}